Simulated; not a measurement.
{"material": "amorphous SiO₂/largely crystalline HfO₂ with an oxide layer of 75% Ta and 25% Y", "family": "dipole layers between amorphous silica and largely crystalline hafnia", "design": {"dopant": "Ta", "codopant": "Y", "share": 25}, "added_cations_1e14_per_cm2": {"Ta": 5.44, "Y": 1.81}, "method": "Learned potentials made this structure. NEP89 quenched the two films, and PET-MAD relaxed them, and then, with every mass set to 25 u, melted the middle of the stack at 5000 K, held it at 3200 K for 4.5 ps, cooled it to 1400 K in 9 ps and then to 100 K, and relaxed it. r²SCAN at 500 eV (PAW, Γ point, dipole correction) then relaxed it for up to 12 steps, towards 0.12 eV/Å. Atoms tagged 0 stayed where the potentials put them, and those tagged 2 moved as one body. The undoped stacks' and crystalline oxides' values were calculated beforehand in the DFT code, with the same PAW files. A threshold shift is the vacuum step of a blank, which is the same stack with a layer of HfO₂, less this stack's.", "check_against_measurements": "This method missed its check: for six elements, differences between mean shifts were 0.32 V off, where 0.25 was allowed and predicting no change gives 0.44. That supports a large change's direction, and not its size. The other quantities are unchecked. Measured with Y alone, in other stacks: −0.14 V for 0.1 nm of its oxide, and −0.22 V for 0.7 nm (Zheng et al., IEEE Transactions on Electron Devices, 2022).", "limits": "There is no silicon channel, gate metal or fixed charge, and the layer was put at the interface by hand. The potentials have no explicit long-range electrostatics. PET-MAD's energies favour large dipoles more than r²SCAN's do, so it probably exaggerates differences between layers. The slab's free faces can set its gap. The melt's height is fixed by an assumed volume for each oxide, which the added thickness mostly repeats.", "note": "This is one small glass. Its step scatters from glass to glass by 0.6 to 1.2 V, depending on the layer, so only the mean of many is a prediction. A state's shares are as the DFT code divides it among the atoms, and another division would give other shares.", "zero_of_the_shifts": "The blank only adds HfO₂ to HfO₂, which should shift nothing, yet its vacuum step lies 0.26 ± 0.05 V from that of the stack with no layer, for an unknown cause. So the zero of these shifts is unsure by about that much, and those from the blank were mostly more negative than the measured ones. This layer's mean shift is negative from the blank and positive from the stack with no layer, so the calculation doesn't show which way it moves a threshold.", "threshold_shift_of_all_cells_V": {"mean": -0.207, "standard_error": 0.069, "cells": 126, "mean_from_the_stack_with_no_layer": 0.056}, "r2SCAN": {"vacuum_step_hafnia_less_silica_eV": -0.44, "slab_gap_eV": 3.647, "highest_filled_state_shares": {"O": 0.95, "Si": 0.0, "Hf": 0.04, "Ta": 0.01, "Y": 0.0}, "lowest_empty_state_shares": {"O": 0.36, "Si": 0.0, "Hf": 0.17, "Ta": 0.47, "Y": 0.0}, "threshold_shift_V": -0.988, "largest_force_left_eV_per_angstrom": 0.096, "dopants": {"Ta": {"effective_coordination_number": 4.7, "oxygen_bond_angstrom": 1.92, "share_of_its_oxygens_on_Si": 0.25, "share_of_its_oxygens_on_Hf": 0.75}, "Y": {"effective_coordination_number": 5.28, "oxygen_bond_angstrom": 2.308, "share_of_its_oxygens_on_Si": 0.27, "share_of_its_oxygens_on_Hf": 0.73}}, "Si_O_Si_bridges": 43, "oxygens_on_one_Si": 10, "O_O_bonds": 0}, "structure_from_the_learned_potentials": {"cell_angstrom": [10.5, 10.5, 30.0], "elements": "O Si Si Si O O O Si O O O Si Si O Si O Si Si Si O Si O O Si O O O Si Si O O O O O Si O O Si O O Si O O O O Si O O Si O O O O Si O Si O O O Si Si O O Si O O O O O O O O O O O O O O O Hf O O O Hf O O O Hf O O Hf O Hf O O O O Hf O O O Hf O O Hf O O Hf Hf Hf O O O Hf O Hf O O O O O Hf Hf Hf Hf O O O Hf Hf O O Hf O O O Hf Hf Hf O Hf O O O O O Ta O Ta Ta O Ta O O Y O O Ta O O O O O O Y Ta O O O O", "tags": "00111100000110111001000110100110001110100111110011010100111110001101111012212111111212121221211121122221122121122121221212122111122212221121222111111111111111111111111111", "positions_angstrom": [[3.377, 3.662, 6.091], [4.443, 4.417, 7.075], [7.197, 6.48, 9.307], [0.894, 1.428, 14.135], [7.45, 7.643, 12.52], [0.133, 4.728, 14.149], [4.053, 10.207, 8.54], [3.452, 9.07, 7.537], [10.32, 10.194, 5.905], [0.429, 7.787, 7.188], [9.6, 4.135, 7.402], [3.805, 8.864, 11.957], [4.933, 0.262, 9.747], [0.727, 4.237, 5.447], [5.026, 3.799, 12.936], [4.949, 1.856, 9.774], [0.856, 7.92, 11.608], [1.226, 7.245, 8.536], [0.24, 4.218, 8.521], [3.824, 3.47, 13.927], [5.361, 7.169, 7.019], [0.87, 9.965, 8.359], [9.397, 2.346, 5.414], [8.339, 8.517, 11.458], [0.561, 1.264, 10.341], [4.699, 8.564, 6.633], [9.97, 2.265, 13.807], [9.644, 3.925, 5.816], [10.428, 0.563, 9.035], [2.183, 8.826, 11.929], [9.032, 10.446, 9.503], [4.219, 6.012, 6.952], [7.773, 5.666, 8.047], [6.551, 6.678, 6.027], [1.461, 2.165, 11.348], [7.869, 2.224, 10.472], [9.791, 3.933, 9.814], [0.819, 9.331, 6.859], [1.77, 8.002, 16.617], [2.749, 7.837, 8.374], [1.814, 3.294, 6.294], [8.04, 7.656, 10.074], [4.48, 8.836, 13.471], [2.42, 6.142, 14.826], [4.695, 3.918, 11.331], [0.968, 6.19, 14.134], [6.019, 4.172, 6.682], [0.948, 5.666, 8.632], [7.777, 0.573, 10.306], [6.5, 0.006, 9.493], [9.992, 1.498, 7.781], [9.893, 8.565, 11.918], [1.41, 1.772, 5.883], [4.11, 3.186, 10.018], [2.364, 9.515, 6.409], [7.235, 5.285, 6.537], [1.002, 6.607, 12.556], [2.64, 2.674, 10.417], [0.773, 7.694, 10.022], [10.108, 3.705, 12.987], [8.36, 3.83, 10.621], [4.112, 3.984, 8.6], [5.928, 7.349, 8.547], [10.37, 1.303, 6.2], [7.303, 5.09, 10.321], [1.735, 1.334, 12.73], [1.483, 3.366, 7.892], [7.793, 10.061, 11.607], [4.339, 10.14, 11.126], [8.749, 4.054, 12.202], [0.776, 3.519, 11.903], [8.346, 4.826, 5.421], [3.418, 10.169, 15.708], [3.258, 5.328, 22.769], [10.257, 0.077, 22.766], [5.286, 8.862, 19.88], [6.757, 7.856, 22.578], [6.897, 1.106, 18.805], [7.925, 7.381, 16.883], [3.51, 7.679, 20.378], [5.006, 6.366, 20.977], [1.545, 1.427, 20.726], [4.671, 8.024, 17.03], [10.258, 3.854, 24.154], [10.366, 9.114, 20.055], [8.506, 2.56, 24.526], [9.885, 9.264, 16.935], [1.507, 1.191, 23.048], [4.577, 7.479, 11.517], [5.007, 7.813, 24.534], [3.258, 3.853, 24.151], [6.665, 9.731, 16.913], [5.009, 1.19, 23.048], [2.979, 6.536, 18.745], [0.14, 6.801, 18.46], [2.102, 4.776, 17.13], [3.256, 2.602, 22.565], [7.049, 5.378, 16.586], [5.031, 1.092, 20.905], [1.511, 5.001, 24.585], [3.257, 0.075, 22.763], [8.507, 6.446, 23.066], [1.507, 2.56, 24.519], [7.671, 3.929, 15.225], [10.167, 7.154, 20.47], [8.508, 10.257, 24.582], [10.258, 5.33, 22.773], [6.311, 8.197, 18.288], [10.256, 9.11, 24.161], [5.868, 2.671, 18.33], [10.437, 7.178, 14.938], [5.008, 2.559, 24.52], [10.25, 2.606, 22.567], [6.699, 5.241, 20.396], [5.008, 5.0, 24.584], [8.484, 0.068, 17.686], [10.248, 7.857, 22.579], [8.505, 7.814, 24.54], [0.253, 3.475, 18.388], [6.756, 2.604, 22.566], [7.3, 3.883, 17.794], [8.507, 1.193, 23.051], [6.771, 0.008, 20.516], [5.01, 6.442, 23.062], [6.759, 3.852, 24.154], [2.5, 4.138, 20.119], [5.31, 3.686, 20.012], [8.061, 3.751, 20.306], [5.312, 9.377, 15.437], [3.258, 9.109, 24.157], [6.76, 5.329, 22.77], [1.509, 10.256, 24.579], [9.727, 2.873, 20.23], [5.006, 10.255, 24.58], [1.505, 7.814, 24.532], [8.509, 5.002, 24.586], [3.337, 6.464, 16.709], [3.589, 2.517, 20.346], [6.758, 9.108, 24.16], [1.605, 0.273, 17.769], [1.508, 6.443, 23.062], [6.758, 0.075, 22.766], [3.255, 7.853, 22.577], [8.331, 6.506, 20.934], [3.832, 2.301, 18.35], [6.232, 2.741, 13.267], [6.861, 2.106, 14.981], [6.53, 6.208, 18.631], [1.386, 5.056, 18.993], [1.678, 9.785, 16.205], [5.503, 2.334, 16.237], [5.744, 7.16, 13.076], [6.043, 7.507, 14.886], [7.818, 9.266, 19.219], [9.858, 3.348, 16.331], [4.909, 5.15, 16.457], [9.836, 1.088, 18.877], [1.033, 10.463, 19.575], [8.392, 1.532, 16.194], [6.39, 0.323, 14.542], [0.696, 10.406, 14.662], [2.527, 9.41, 19.936], [10.434, 4.932, 20.256], [1.614, 6.756, 20.901], [3.375, 3.242, 16.022], [9.818, 7.261, 16.75], [5.62, 5.327, 13.209], [9.306, 5.399, 16.63], [1.43, 2.276, 15.416], [8.409, 1.097, 21.008]]}, "structure_after_r2SCAN": {"cell_angstrom": [10.5, 10.5, 30.0], "elements": "O Si Si Si O O O Si O O O Si Si O Si O Si Si Si O Si O O Si O O O Si Si O O O O O Si O O Si O O Si O O O O Si O O Si O O O O Si O Si O O O Si Si O O Si O O O O O O O O O O O O O O O Hf O O O Hf O O O Hf O O Hf O Hf O O O O Hf O O O Hf O O Hf O O Hf Hf Hf O O O Hf O Hf O O O O O Hf Hf Hf Hf O O O Hf Hf O O Hf O O O Hf Hf Hf O Hf O O O O O Ta O Ta Ta O Ta O O Y O O Ta O O O O O O Y Ta O O O O", "tags": "00111100000110111001000110100110001110100111110011010100111110001101111012212111111212121221211121122221122121122121221212122111122212221121222111111111111111111111111111", "positions_angstrom": [[3.377, 3.662, 6.091], [4.443, 4.417, 7.075], [7.178, 6.478, 9.302], [0.723, 1.47, 14.081], [7.356, 7.677, 12.51], [0.011, 4.774, 14.102], [4.053, 10.207, 8.54], [3.452, 9.07, 7.537], [10.32, 10.194, 5.905], [0.429, 7.787, 7.188], [9.6, 4.135, 7.402], [3.704, 8.914, 11.897], [4.912, 0.3, 9.745], [0.727, 4.237, 5.447], [4.866, 3.891, 12.902], [4.929, 1.892, 9.802], [0.768, 7.955, 11.564], [1.226, 7.245, 8.536], [0.24, 4.218, 8.521], [3.638, 3.557, 13.853], [5.361, 7.169, 7.019], [0.87, 9.965, 8.359], [9.397, 2.346, 5.414], [8.262, 8.534, 11.458], [0.535, 1.28, 10.336], [4.699, 8.564, 6.633], [9.827, 2.307, 13.698], [9.644, 3.925, 5.816], [10.428, 0.563, 9.035], [2.086, 8.878, 11.853], [9.019, 10.457, 9.491], [4.219, 6.012, 6.952], [7.773, 5.666, 8.047], [6.551, 6.678, 6.027], [1.414, 2.2, 11.345], [7.846, 2.237, 10.454], [9.758, 3.944, 9.792], [0.819, 9.331, 6.859], [1.516, 8.093, 16.558], [2.749, 7.837, 8.374], [1.814, 3.294, 6.294], [8.011, 7.654, 10.074], [4.306, 8.864, 13.427], [2.244, 6.227, 14.778], [4.594, 4.032, 11.292], [0.8, 6.256, 14.079], [6.019, 4.172, 6.682], [0.948, 5.666, 8.632], [7.756, 0.589, 10.282], [6.474, 0.038, 9.466], [9.992, 1.498, 7.781], [9.819, 8.605, 11.888], [1.41, 1.772, 5.883], [4.066, 3.212, 10.02], [2.364, 9.515, 6.409], [7.235, 5.285, 6.537], [0.903, 6.636, 12.494], [2.601, 2.681, 10.411], [0.703, 7.712, 9.983], [10.031, 3.753, 12.926], [8.316, 3.844, 10.58], [4.112, 3.984, 8.6], [5.928, 7.349, 8.547], [10.37, 1.303, 6.2], [7.239, 5.085, 10.283], [1.648, 1.373, 12.73], [1.483, 3.366, 7.892], [7.738, 10.087, 11.583], [4.276, 10.202, 11.112], [8.685, 4.13, 12.147], [0.726, 3.566, 11.87], [8.346, 4.826, 5.421], [3.17, 10.26, 15.624], [2.928, 5.47, 22.648], [9.927, 0.219, 22.645], [4.971, 8.99, 19.762], [6.427, 7.998, 22.457], [6.603, 1.22, 18.68], [7.7, 7.487, 16.852], [3.201, 7.828, 20.28], [4.687, 6.506, 20.862], [1.209, 1.574, 20.612], [4.419, 8.129, 16.931], [9.928, 3.996, 24.033], [10.055, 9.244, 19.922], [8.176, 2.702, 24.405], [9.627, 9.369, 16.831], [1.178, 1.333, 22.927], [4.507, 7.555, 11.452], [4.677, 7.955, 24.413], [2.928, 3.995, 24.03], [6.425, 9.817, 16.828], [4.68, 1.332, 22.927], [2.693, 6.668, 18.669], [-0.147, 6.916, 18.357], [1.85, 4.882, 17.068], [2.926, 2.744, 22.444], [6.825, 5.499, 16.514], [4.717, 1.23, 20.78], [1.182, 5.143, 24.464], [2.928, 0.217, 22.642], [8.178, 6.588, 22.944], [1.177, 2.702, 24.398], [7.427, 4.004, 15.17], [9.847, 7.296, 20.363], [8.178, 10.399, 24.461], [9.929, 5.472, 22.652], [6.041, 8.302, 18.216], [9.927, 9.252, 24.04], [5.602, 2.807, 18.232], [10.24, 7.248, 14.827], [4.678, 2.701, 24.399], [9.92, 2.748, 22.446], [6.383, 5.369, 20.313], [4.678, 5.142, 24.463], [8.218, 0.16, 17.602], [9.919, 7.999, 22.458], [8.175, 7.956, 24.419], [-0.034, 3.615, 18.297], [6.426, 2.746, 22.445], [7.062, 3.99, 17.715], [8.177, 1.335, 22.93], [6.454, 0.149, 20.408], [4.68, 6.584, 22.941], [6.429, 3.994, 24.032], [2.21, 4.283, 20.046], [5.005, 3.823, 19.905], [7.756, 3.886, 20.238], [5.076, 9.485, 15.366], [2.928, 9.251, 24.036], [6.43, 5.471, 22.649], [1.179, 10.398, 24.458], [9.419, 3.008, 20.135], [4.677, 10.397, 24.459], [1.175, 7.956, 24.411], [8.18, 5.144, 24.465], [3.103, 6.561, 16.661], [3.292, 2.658, 20.218], [6.428, 9.25, 24.039], [1.331, 0.401, 17.673], [1.178, 6.585, 22.941], [6.429, 0.217, 22.645], [2.926, 7.995, 22.456], [8.014, 6.641, 20.812], [3.556, 2.451, 18.226], [6.07, 2.826, 13.175], [6.638, 2.191, 14.914], [6.243, 6.311, 18.531], [1.103, 5.194, 18.918], [1.432, 9.875, 16.134], [5.265, 2.429, 16.147], [5.625, 7.229, 13.052], [5.892, 7.623, 14.85], [7.523, 9.391, 19.144], [9.601, 3.441, 16.273], [4.672, 5.24, 16.406], [9.54, 1.225, 18.755], [0.724, 10.602, 19.466], [8.17, 1.609, 16.089], [6.14, 0.415, 14.456], [0.456, 10.452, 14.572], [2.221, 9.559, 19.845], [10.126, 5.055, 20.154], [1.29, 6.89, 20.777], [3.135, 3.353, 15.958], [9.586, 7.37, 16.643], [5.459, 5.407, 13.222], [9.06, 5.51, 16.485], [1.228, 2.313, 15.37], [8.097, 1.229, 20.887]]}, "run_times": ["melt and quench of 2 cells with the learned potential PET-MAD, 64 runs (170 atoms): 2,291 to 6,774 s each on 4 vCPUs (AMD EPYC, Intel Xeon).", "r²SCAN relaxation, 128 runs (170 atoms): 118 to 1,296 s each on 16 vCPUs (AMD EPYC, Intel Xeon).", "HSE06 single point, 4 runs (170 atoms): 442 to 1,157 s each on 16 vCPUs (AMD EPYC)."]}